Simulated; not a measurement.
{"formula": "NaCmMo2O8", "space_group": "I-4", "property": "refractive index and optical absorption", "method": {"name": "r²SCAN by independent particles, moved to HSE06's gap, without excitons, local fields, phonons or spin–orbit coupling", "program": "dft", "known_error": "We have no test on magnets, and in our tests on 54 other crystals with direct gaps over 1.2 eV, it missed the refractive index measured below the gap by 3% on average."}, "notes": ["In a magnet one shift for all transitions is crude, and those within an ion's own shell, which colour many such crystals, are missing. If p, d or f levels of Cm form a band edge, spin–orbit coupling mixes them, which can brighten a weak or forbidden transition, though not one that parity forbids. r²SCAN misplaces the f levels of Cm, so the transitions from or to them are unreliable.", "Spin–orbit coupling, which is left out, narrows the band gap by an estimated 0.50 eV, and may move the onsets by as much.", "The onsets share the error of HSE06's gap. We have no test on such magnets, and in our tests on four magnetic dioxides of actinides HSE06 missed the measured gap by 0.3 eV on average.", "The remaining notes are on the crystal's structure and ground state.", "Nearly all the compounds of Cm from which the hull is built are copies of like elements' compounds, so a missing competing phase is likelier than usual.", "In a wide-gap oxide of Ti, V, Nb, Ta, Mo or W, the gap in r²SCAN is typically 0 to 15% below the measured edge of absorption, by our tests.", "With spin–orbit coupling a gap in r²SCAN is usually too narrow, so it needn't be nearer the real one than the gap without.", "r²SCAN can choose the wrong magnetic order, or give one to a crystal that really has none."], "caution": "Some of these results are doubtful; see the notes after them.", "structure": {"cell": {"a": 5.263, "c": 11.435}, "sites": [["Na", "2a", 0, 0, 0], ["Cm", "2c", 0, 0.5, 0.25], ["Mo", "2b", 0, 0, 0.5], ["Mo", "2d", 0, 0.5, 0.75], ["O", "8g", 0.1442, 0.2392, 0.4128], ["O", "8g", 0.1541, 0.7416, 0.8321]], "relaxed_in": "r²SCAN", "starting_structure": "a guess, made by putting other elements into another crystal's structure, with its cell estimated from like compounds, by learned potentials and a fit to DFT's volumes"}, "values": {"refractive_index_at_long_wavelengths": 2.09, "electronic_permittivity": 4.36, "refractive_index_at_589_nm": 2.14, "refractive_index_at_589_nm_by_polarisation": {"across c": 2.16, "along c": 2.1}, "birefringence_at_long_wavelengths": 0.063, "birefringence_at_589_nm": 0.068, "abbe_number": 29, "onset_of_direct_absorption_at_1_per_μm_eV": 4.87, "onset_above_band_gap_eV": 0.21, "onset_of_direct_absorption_at_10_per_μm_eV": 5.06, "direct_absorption_at_589_nm_per_μm": 0, "efficiency_of_an_ideal_solar_cell_0.5_μm_thick_by_direct_absorption_percent": 0.0}, "ground_state": {"method": "r²SCAN", "program": "dft", "energy_above_hull_meV_per_atom": 0, "magnetic_order": "antiferromagnetic"}, "notes_on_the_results": {"notes": ["Every transition is moved up by 1.41 eV, which makes the least direct gap 4.67 eV, as in HSE06. That is also its band gap, to within 0.02 eV.", "The transition across r²SCAN's least direct gap is weak: its Kane energy 2|p|²/m is 0.03 eV, as a mean over polarisations (0.00 across c and 0.08 along c). The first transition at that point whose mean Kane energy is 1 eV or more lies 1.26 eV higher.", "The polarisations' onsets lie close together: their spread, from where one reaches 1 per μm to where all do, is 0.03 eV.", "Up to 12 eV, the mean ε₂, smoothed by 0.1 eV, has peaks of 6.2 at 6.4 eV, 5.4 at 7.0 eV and 6.4 at 9.6 eV.", "The order of its spins splits polarisations that the given structure makes alike, so the spread of the onsets is unsure, and the birefringence may owe something to that order."]}, "run_times": {"this_property": ["HSE06 single point with band energies (24 atoms, 3×3×3 k-mesh, bands at 7 k-points, spin-polarised): 10 min on 16 vCPUs (Intel Xeon).", "r²SCAN single point with independent-particle optics, 2 runs (24 atoms, 128 k-points, spin-polarised): 50 s (1 k-point for the optics, 82 empty bands) and 26 min (114 empty bands, k·p interpolation between the k-points) on 16 vCPUs (Intel Xeon).", "Together these used 9.9 vCPU-hours."]}}